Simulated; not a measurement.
{"formula": "NbFeSb", "space_group": "F-43m", "property": "relaxed structure and ground state", "method": {"name": "vdW-DF3-opt2", "program": "VASP 6.6.1", "in_general": "The crystal is relaxed with density functional theory in VASP, a plane-wave PAW code, using vdW-DF3-opt2, a nonlocal van der Waals functional, with spin. DFT starts from a learned potential's guess (PET-MAD or PET-OMat) where that lies near the starting structure, and from the starting structure too where the guess goes far. A few collinear magnetic orders are tried wherever a moment survives, and the relaxation keeps the starting symmetry unless such an order lowers it. All this is at 0 K, for perfectly ordered crystals, without zero-point energy, spin–orbit coupling or a Hubbard U. VASP gives the energies, forces and stresses, and our own optimiser moves the atoms and the cell, with the stress corrected for the finite cutoff."}, "values": {"volume_Å3_per_atom": 17.31, "density_g_per_cm3": 8.65, "formation_energy_eV_per_atom": -0.353, "band_gap_eV": 0.55, "least_direct_gap_eV": 1.22, "magnetic_order": "none"}, "structure": {"cell": {"a": 5.922}, "sites": [["Nb", "4a", 0, 0, 0], ["Fe", "4c", 0.25, 0.25, 0.25], ["Sb", "4b", 0.5, 0.5, 0.5]], "relaxed_in": "vdW-DF3-opt2", "starting_structure": "a calculated one from the Materials Project", "before_relaxation": {"space_group": "F-43m", "cell": {"a": 5.941}, "sites": [["Nb", "4a", 0, 0, 0], ["Fe", "4c", 0.25, 0.25, 0.25], ["Sb", "4b", 0.5, 0.5, 0.5]]}}, "notes_on_the_results": {"notes": ["Relaxed NbFeSb: space group F-43m, 3 atoms in the primitive cell, 17.31 Å³ per atom, 8.65 g/cm³", "Neighbours: Nb has 4 Fe at 2.56 Å and 6 Sb at 2.96 Å. Fe has 4 Sb at 2.56 Å and 4 Nb at 2.56 Å. Sb has 4 Fe at 2.56 Å and 6 Nb at 2.96 Å.", "Formation energy: −0.353 eV per atom, from bcc Nb (space group Im-3m), ferromagnetic bcc Fe (space group Im-3m) and rhombohedral Sb (space group R-3m).", "Magnetism: no moments survive from a start with parallel spins.", "Band gap (vdW-DF3-opt2): 0.55 eV, indirect, from L to X. The least direct gap is 1.22 eV, at X."]}, "run_times": {"this_calculation": ["VASP, vdW-DF3-opt2 single point, 3 runs (3 atoms): from 26 s (7×7×7 k-mesh) to 32 s (8×8×8 k-mesh) on 16 vCPUs, summing to 87 s.", "The learned potential PET-OMat, finite-difference Hessian to precondition DFT's relaxation (3 atoms): 8 s on 4 vCPUs (AMD EPYC).", "VASP, vdW-DF3-opt2 relaxation (3 atoms, 6×6×6 k-mesh, 2 steps): 46 s on 16 vCPUs (AMD EPYC).", "VASP, vdW-DF3-opt2 single point with band energies (3 atoms, 7×7×7 k-mesh, bands at 118 k-points): 52 s on 16 vCPUs (AMD EPYC).", "Together these used 50 vCPU-minutes."]}}